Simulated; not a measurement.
{"formula": "AgF", "space_group": "I4/mmm", "property": "relaxed structure and formation energy", "method": {"name": "r²SCAN", "program": "dft", "known_error": "On oxides and halides in our tests, it missed measured formation enthalpies by 0.07 eV per atom and volumes by 1% on average. Its competing phases and elements may have used any of our builds. Put on one zero, their energies agreed within 0.13 meV per atom in nine of ten, but about one magnetic run in fifty ended in another state."}, "notes": ["A learned potential took the relaxation's first steps, and DFT finished it. No distortion of lower symmetry was looked for, except any that an order of spins or orbitals brings, so the crystal may be unstable against one.", "The hull is built from a list of measured and predicted phases of these elements, in the same method. Most of those were relaxed by a learned potential and then loosely by DFT, which in a few left the potential's cell as it was.", "In our tests the cohesive energies of 22 transition metals missed by 0.4 eV per atom on average, and a compound carries its elements' errors in proportion.", "The states at the Fermi level are averaged over about 0.1 eV.", "The formation energy is relative to fcc Ag and F₂ molecules.", "r²SCAN puts Cu's and Ag's filled d levels too high, so such a compound's gap is typically 1 to 2 eV too narrow, and can close."], "caution": "Some of these results are doubtful; see the notes after them.", "structure": {"cell": {"a": 3.359, "c": 10.933}, "sites": [["Ag", "4e", 0, 0, 0.1284], ["F", "4e", 0, 0, 0.3581]], "relaxed_in": "r²SCAN", "before_relaxation": {"source": "a calculated one from the Open Quantum Materials Database", "space_group": "I4/mmm", "cell": {"a": 3.36, "c": 10.785}, "sites": [["Ag", "4e", 0, 0, 0.1289], ["F", "4e", 0, 0, 0.3603]]}}, "values": {"formation_energy_eV_per_atom": -1.097, "energy_above_hull_meV_per_atom": 61, "cohesive_energy_eV_per_atom": 2.97, "band_gap_eV": 0.0, "states_at_fermi_level_per_eV_per_atom": 0.11, "unenhanced_sommerfeld_coefficient_mJ_per_K2_per_mol_of_atoms": 0.27, "density_g_per_cm3": 6.83, "volume_Å3_per_atom": 15.42, "magnetic_order": "none", "dimensions_of_bonding": 3, "is_polar": false, "nearest_neighbours_Å": {"Ag–F": 2.38}, "neighbours": {"Ag": "5 F (4 at 2.38 and 1 at 2.51 Å) and 1 Ag at 2.81 Å", "F": "5 Ag (4 at 2.38 and 1 at 2.51 Å)"}, "lowest_mixture_of_other_formulas": [{"formula": "Ag5F4", "space_group": "C2/m", "share_of_atoms": 0.562, "formation_energy_eV_per_atom": -1.064, "structure_is_from": "our own calculations"}, {"formula": "Ag3F4", "space_group": "I-42d", "share_of_atoms": 0.438, "formation_energy_eV_per_atom": -1.241, "structure_is_by_analogy": true}], "energy_above_that_mixture_meV_per_atom": 44}, "measured": ["Measured on AgF (phase not stated): band gap 2.8 eV (single crystal, indirect).", "Measured on AgF (Fm-3m): band gap 2.8 eV.", "Measured on AgF (Fm-3m): band gap 2.8 eV (4.8 K).", "Measured on AgF (NaCl type, Fm-3m): cohesive energy 135.5 kcal/mol, or 2.938 eV per atom.", "Measured on AgF (Fm-3m): cohesive energy 571 kJ/mol (heats of formation).", "Measured on AgF (Fm-3m): cohesive energy 571 kJ/mol, or 2.96 eV per atom (heats of formation).", "Measured on AgF (Fm-3m): density 7.076 g/cm³ (293 K).", "Measured on AgF (Fm-3m): formation enthalpy -205 kJ/mol (at 298 K, from a thermochemical table).", "Measured on AgF (cubic, Fm-3m): formation enthalpy -206 kJ/mol, or -1.07 eV/atom (298 K).", "Measured on AgF (Fm-3m): formation enthalpy -204.6 kJ/mol (298 K).", "Measured on AgF (Fm-3m): volume 14.89 Å³/atom (diffraction)."], "notes_on_the_results": {"notes": ["Through its 5 F, Ag shares edges with 8 Ag, and corners with 4 Ag (Ag–F–Ag 173°).", "The crystal lies 61 meV per atom above another structure of this formula, one from our own calculations in space group P6_3/mmc. That structure has a formation energy of −1.159 eV per atom and 14.1 Å³ per atom, and is listed with 4 atoms in its primitive cell. On its own mesh of k-points, that structure's gap is 0.2 eV in r²SCAN (a full calculation, which looks between those k-points, may find it up to 1 eV narrower, or closed).", "Another structure of this formula, a measured one (COD 9008598) in space group Fm-3m, lies 41 meV per atom below the crystal.", "No lower state came from starting with parallel or opposed spins.", "It has no gap, as the valence and conduction bands overlap, by at least 0.25 eV."]}, "run_times": {"relaxation_and_ground_state": ["The learned potential PET-MAD, first guess at the structure, which DFT may not use (4 atoms): 15 s on 4 vCPUs (Intel Xeon).", "r²SCAN single point, 10 runs: from 4 s (4 atoms, 288 k-points, light settings) to 11 s (8 atoms, 144 k-points, spin-polarised, light settings) on 4 vCPUs (Intel Xeon), summing to 72 s.", "r²SCAN relaxation (4 atoms, 800 k-points, 9 steps): 23 s on 4 vCPUs (Intel Xeon).", "r²SCAN relaxation (4 atoms, 3,456 k-points, 5 steps): 6 s on 16 vCPUs (AMD EPYC).", "r²SCAN single point with band energies, 2 runs (4 atoms, 800 k-points): 8 s (bands at 36 k-points) and 12 s (bands at 278 k-points) on 4 vCPUs (Intel Xeon).", "r²SCAN single point with band energies (4 atoms, 800 k-points, bands at 987 k-points): 5 s on 16 vCPUs (AMD EPYC).", "Together these used 12 vCPU-minutes."]}}